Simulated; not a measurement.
{"formula": "AlTi3N4", "space_group": "Pm-3m", "property": "thermal expansion", "method": {"name": "harmonic phonons by finite displacements in r²SCAN", "program": "Our DFT code for the forces and phonopy 4.13 for the interpolation, with our own scripts for the force constants and sums", "known_error": "In our tests of r²SCAN, 11 of 136 crystals with a measured structure had an imaginary mode, and in 7 crystals whose lowest mode was at 20i to 73i cm⁻¹, VASP's lay within 9 cm⁻¹ of it."}, "notes": ["The electrons are smeared by 0.15 eV, which weakens any anomaly that comes from the Fermi surface.", "In a metal an imaginary mode can depend on the functional: in our test on a compound without moments, one of about 70i cm⁻¹ in r²SCAN was a real 75 in PBEsol.", "The k-points can move a metal's low modes far: in our tests a denser mesh raised one by half in one metal, and made a large imaginary one real in another."], "caution": "Some of these results are doubtful; see the notes after them.", "values": {"mean_linear_expansion_at_300_K_1e-6_per_K": null}, "structure": {"cell": {"a": 4.201}, "sites": [["Al", "1a", 0, 0, 0], ["Ti", "3c", 0, 0.5, 0.5], ["N", "1b", 0.5, 0.5, 0.5], ["N", "3d", 0.5, 0, 0]], "relaxed_in": "r²SCAN", "starting_structure": "an ordered model of a disordered alloy, made by putting other elements into a structure from the Materials Project or the Crystallography Open Database and relaxing it with the learned potential PET-OMat"}, "ground_state": {"method": "r²SCAN", "program": "our DFT code", "energy_above_hull_meV_per_atom": 169, "magnetic_order": "none"}, "notes_on_the_results": {"notes": ["No expansion was calculated, since the quasi-harmonic approximation needs every phonon to be real.", "The imaginary modes weren't calculated again with more k-points, although too few can make one where the bands are steep.", "There are imaginary modes at 1 of the 5 wavevectors that were calculated. The lowest calculated mode is 66i cm⁻¹ at R. It has 100% of its kinetic energy on Ti. Ti moves furthest. So the crystal, as calculated, would distort at 0 K, unless zero-point motion prevents it. Heat can make such a structure stable, which harmonic phonons can't show."]}, "run_times": {"this_property": ["Our DFT code, r²SCAN single point (8 atoms, 12×12×12 k-mesh): 9 s on 4 vCPUs (AMD EPYC).", "Our DFT code, r²SCAN single point, 13 runs: from 20 s (8 atoms, 12×12×12 k-mesh) to 89 s (32 atoms, 432 k-points) on 16 vCPUs (AMD EPYC), summing to 9.7 min.", "phonopy, phonon spectrum and thermal properties from given force constants (8 atoms): 2 s on 4 vCPUs (AMD EPYC).", "phonopy, phonon density of states from given force constants (8 atoms): 1 s on 4 vCPUs (Intel Xeon).", "Together these used 2.6 vCPU-hours."]}}